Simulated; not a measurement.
{"formula": "CuFeBr2Cl2", "space_group": "C2", "property": "relaxed structure and formation energy", "method": {"name": "r²SCAN+U+rVV10 (U = 2.5 eV on Fe)", "program": "dft", "known_error": "On oxides and halides with a U in our tests, it missed measured formation enthalpies by 0.03 eV per atom and volumes by 2% on average. Its competing phases and elements may have used any of our builds. Put on one zero, their energies agreed within 0.13 meV per atom in nine of ten, but about one magnetic run in fifty ended in another state."}, "notes": ["A learned potential took the relaxation's first steps, and DFT finished it. No distortion of lower symmetry was looked for, except any that an order of spins or orbitals brings, so the crystal may be unstable against one.", "The hull is built from a list of measured and predicted phases of these elements, in the same method. Most of those were relaxed by a learned potential and then loosely by DFT, which in a few left the potential's cell as it was.", "The energies of the metals with a U, and of O₂, F₂ and Cl₂, each have a shift that is fitted to measured formation enthalpies.", "The formation energy is relative to fcc Cu, Fe's fitted energy, solid Br₂ and Cl₂'s fitted energy.", "Our list of phases has no other structure of this formula, so none was compared.", "r²SCAN binds monovalent Cu in halides too weakly against divalent Cu and the metal, by 0.3 to 0.5 eV for each Cu atom in our tests against measurement. So it makes the real CuCl, CuBr and CuI unstable, and halides with less Cu too stable.", "Its gap is called direct or indirect in the zone of the magnetic cell, which is twice as large as the crystal's primitive cell and folds its bands.", "In our tests on five chlorides and bromides, the gap in r²SCAN with a U was up to 1.5 eV too narrow.", "r²SCAN+U+rVV10 can choose the wrong magnetic order, or give one to a crystal that really has none."], "values": {"formation_energy_eV_per_atom": -0.728, "energy_above_hull_meV_per_atom": 92, "band_gap_eV": 1.02, "gap_is_direct": false, "least_direct_gap_eV": 1.1, "density_g_per_cm3": 3.76, "volume_Å3_per_atom": 25.79, "magnetic_order": "antiferromagnetic", "kind_of_order_is_decided_in_this_method": true, "net_moment_μB_per_formula_unit": 0.0, "dimensions_of_bonding": 3, "is_polar": true, "nearest_neighbours_Å": {"Fe–Cl": 2.23, "Cu–Cl": 2.28, "Fe–Br": 2.37}, "neighbours": {"Cu": "2 Cl at 2.28 Å and 2 Br at 2.42 Å [CuCl₂Br₂ tetrahedron, angles 106 to 115°]", "Fe": "2 Cl at 2.23 Å and 2 Br at 2.37 Å [FeCl₂Br₂ tetrahedron]", "Br": "1 Fe at 2.37 Å and 1 Cu at 2.42 Å (Fe–Br–Cu 108°)", "Cl": "1 Fe at 2.23 Å and 1 Cu at 2.28 Å (Fe–Cl–Cu 109°)"}, "shortest_distances_of_other_pairs_Å": {"Cu–Fe": 3.67}, "lowest_mixture_of_other_formulas": [{"formula": "CuBr2", "space_group": "C2/m", "share_of_atoms": 0.5, "formation_energy_eV_per_atom": -0.422, "structure_is_from": "the Materials Project"}, {"formula": "FeCl2", "space_group": "C2/m", "share_of_atoms": 0.5, "formation_energy_eV_per_atom": -1.217, "structure_is_from": "the Materials Project"}], "energy_above_that_mixture_meV_per_atom": 92}, "structure": {"cell": {"a": 7.692, "b": 10.392, "c": 5.445, "beta": 134.68}, "sites": [["Cu", "2a", 0, 0, 0], ["Fe", "2b", 0, 0.2371, 0.5], ["Br", "4c", 0.246, 0.3673, 0.4875], ["Cl", "4c", 0.2398, 0.1177, 0.9798]], "relaxed_in": "r²SCAN+U+rVV10 (U = 2.5 eV on Fe)", "before_relaxation": {"source": "a calculated one from the Open Quantum Materials Database", "space_group": "C2", "cell": {"a": 8.271, "b": 10.386, "c": 5.797, "beta": 134.4}, "sites": [["Cu", "2a", 0, 0, 0], ["Fe", "2b", 0, 0.239, 0.5], ["Br", "4c", 0.2429, 0.3676, 0.5138], ["Cl", "4c", 0.2074, 0.1193, 0.9485]]}}, "notes_on_the_results": {"notes": ["Through its 2 Br and 2 Cl, Cu shares corners with 4 Fe. Through its 2 Br and 2 Cl, Fe shares corners with 4 Cu.", "Occupations of the d shells' natural orbitals, out of 1 for each spin, with U = 2.5 eV on Fe: Fe, majority 1.00 × 5 and minority 0.29, 0.28, 0.23, 0.14, 0.13."]}, "run_times": {"relaxation_and_ground_state": ["The learned potential PET-OMat, first guess at the structure, which DFT may not use (6 atoms): 7 s on 4 vCPUs (AMD EPYC).", "r²SCAN+U+rVV10 single point, 5 runs (6 atoms): from 15 s (60 k-points, spin-polarised) to 31 s (144 k-points, spin-polarised, light settings) on 4 vCPUs (Intel Xeon), summing to 97 s.", "r²SCAN+U+rVV10 single point, 11 runs (spin-polarised): from 12 s (12 atoms, 64 k-points, light settings) to 34 s (12 atoms, 128 k-points) on 16 vCPUs (Intel Xeon), summing to 3.1 min.", "r²SCAN+U+rVV10 relaxation, 2 runs (6 atoms, spin-polarised): 12 s (128 k-points, 2 steps) and 27 s (5×5×5 k-mesh, 7 steps) on 16 vCPUs (Intel Xeon).", "r²SCAN+U+rVV10 single point with band energies, 3 runs (12 atoms, 128 k-points, spin-polarised): from 32 s (bands at 30 k-points) to 48 s (bands at 100 k-points) on 16 vCPUs (Intel Xeon), summing to 2.0 min.", "Together these used 98 vCPU-minutes."]}}